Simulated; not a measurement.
{"formula": "MgMn5Ti(PO4)6", "space_group": "P1", "property": "band gap", "method": {"name": "HSE06, without phonons or spin–orbit coupling", "program": "dft", "known_error": "In our tests on 44 magnetic insulators of 3d metals, HSE06 missed the measured gap, mostly an edge of absorption, by 0.7 eV on average, and was usually too wide."}, "notes": ["The least direct gap is taken within one spin.", "Coordinates of k are in the reciprocal axes of the conventional cell.", "The remaining notes are on the crystal's structure and ground state.", "r²SCAN+U can choose the wrong magnetic order, or give one to a crystal that really has none."], "caution": "The crystal's structure or ground state is in some doubt; see the notes after the results.", "structure": {"cell": {"a": 8.39, "b": 8.567, "c": 8.632, "alpha": 60.4, "beta": 60.82, "gamma": 88.99}, "sites": [["Mg", "1a", 0.0042, -0.0015, -0.0046], ["Mn", "1a", 0.2406, 0.3851, 0.4927], ["Mn", "1a", 0.2935, 0.7148, 0.8019], ["Mn", "1a", 0.67, 0.5131, 0.2185], ["Mn", "1a", 0.7216, 0.8552, 0.5467], ["Mn", "1a", 0.8027, 0.2307, 0.7819], ["Ti", "1a", 0.1891, 0.0239, 0.2186], ["P", "1a", 0.4618, 0.1101, 0.7248], ["P", "1a", 0.4939, 0.4222, 0.0068], ["P", "1a", 0.5293, 0.8293, 0.2851], ["P", "1a", 0.9669, 0.6244, 0.3001], ["P", "1a", 0.9952, 0.3297, 0.0043], ["P", "1a", 0.9947, 0.8975, 0.7076], ["O", "1a", 0.0152, 0.3059, 0.8288], ["O", "1a", 0.0365, 0.4733, 0.4211], ["O", "1a", 0.0376, 0.0728, 0.7092], ["O", "1a", 0.0907, 0.7351, 0.0559], ["O", "1a", 0.1758, 0.4709, 0.9053], ["O", "1a", 0.1656, 0.8212, 0.6674], ["O", "1a", 0.2774, 0.0497, 0.9482], ["O", "1a", 0.3197, 0.2574, 0.114], ["O", "1a", 0.3667, 0.9109, 0.2634], ["O", "1a", 0.4389, 0.2764, 0.563], ["O", "1a", 0.4733, 0.4144, 0.1979], ["O", "1a", 0.4638, 0.9492, 0.6894], ["O", "1a", 0.4858, 0.6425, 0.305], ["O", "1a", 0.478, 0.6148, 0.8656], ["O", "1a", 0.5241, 0.7935, 0.4782], ["O", "1a", 0.6397, 0.1441, 0.7182], ["O", "1a", 0.6774, 0.4025, 0.8688], ["O", "1a", 0.7236, 0.9662, 0.0878], ["O", "1a", 0.767, 0.5397, 0.3683], ["O", "1a", 0.8144, 0.3667, 0.1294], ["O", "1a", 0.8068, 0.7549, 0.9022], ["O", "1a", 0.9594, 0.782, 0.3461], ["O", "1a", 0.983, 0.1264, 0.1684], ["O", "1a", 0.9862, 0.9634, 0.5066]], "relaxed_in": "r²SCAN+U (U = 1.7 eV on Mn and 1.4 eV on Ti)", "starting_structure": "a calculated one from the Materials Project"}, "values": {"band_gap_eV": 2.03, "gap_type": "between opposite spins", "valence_top_at": "zone-boundary point k = (0.5, −0.5, 0)", "conduction_bottom_at": "zone-boundary point k = (0, 0, 0.5)", "least_direct_gap_eV": 2.58, "least_direct_gap_at": "zone-boundary point k = (0.5, −0.5, 0)", "sizes_of_the_largest_moments_within_atomic_spheres_μB": {"Mn": 4.3}}, "ground_state": {"method": "r²SCAN+U", "program": "dft", "energy_above_hull_meV_per_atom": 53, "band_gap_eV": 0.72, "magnetic_order": "ferrimagnetic", "kind_of_order_is_decided_in_this_method": false}, "notes_on_the_results": {"notes": ["The valence top is in the minority spin, and the conduction bottom in the other.", "The remaining notes are on the crystal's structure and ground state.", "The magnetic order is undecided, since the lowest states are too close to rank with confidence."]}, "run_times": {"this_property": ["HSE06 single point with band energies (37 atoms, 3×3×3 k-mesh, bands at 7 k-points, spin-polarised): 86 s on 32 vCPUs (AMD EPYC)."]}}